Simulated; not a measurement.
{"formula": "Y3CuSiS7", "space_group": "P6_3", "property": "electronic permittivity and Born charges", "method": {"name": "HSE06 perturbation theory, with the ions held, on the structure from r²SCAN", "program": "dft", "known_error": "In our tests of HSE06 on 19 crystals without moments, the electronic permittivity was typically 2% from the measured one, and at worst 35% too low."}, "notes": ["Those differ slightly, which adds to the error of any difference between the runs, and can by itself fail a check.", "The indices and the reflectance, at normal incidence, hold well below the gap and above the vibrations, and the polarisability is by Clausius and Mossotti's relation. A single permittivity is a mean over directions, and the single index and the reflectance follow from the mean electronic permittivity. The principal indices are listed lowest first, and the birefringence is their spread.", "Tensors have x along a and y in the plane of a and b, and a Born tensor is that of the atom at its site's listed position, with a row for each direction of the field. An element's sites are numbered in the structure's order.", "The structure's stability wasn't tested in HSE06.", "The remaining notes are on the crystal's structure and ground state.", "r²SCAN puts Cu's and Ag's filled d levels too high, so such a compound's gap is typically 0.6 to 1.1 eV too narrow, and can close."], "caution": "Some of these results are doubtful; see the notes after them.", "structure": {"cell": {"a": 9.887, "c": 5.704}, "sites": [["Y", "6c", 0.1291, 0.3574, 0], ["Cu", "2a", 0, 0, 0.4558], ["Si", "2b", "1/3", "2/3", 0.5892], ["S", "2b", "1/3", "2/3", 0.2209], ["S", "6c", 0.0941, 0.2565, 0.4713], ["S", "6c", 0.1072, 0.5835, 0.7375]], "relaxed_in": "r²SCAN", "starting_structure": "a calculated one from the Materials Project"}, "values": {"electronic_permittivity": 6.45, "refractive_index": 2.54, "principal_refractive_indices": [2.508, 2.555, 2.555], "birefringence": 0.047, "reflectance_below_the_gap": 0.189, "electronic_polarisability_Å3_per_formula_unit": 37.2, "electronic_permittivity_tensor": [[6.53, 0, 0], [0, 6.53, 0], [0, 0, 6.29]], "born_charges_e": [{"site": "Y", "mean": 3.97, "tensor": [[3.38, -0.18, -0.31], [-0.07, 4.75, -0.47], [-0.22, -0.09, 3.76]]}, {"site": "Cu", "mean": 0.33, "tensor": [[0.25, -0.02, 0], [0.02, 0.25, 0], [0, 0, 0.51]]}, {"site": "Si", "mean": 2.92, "tensor": [[2.73, 0.2, 0], [-0.2, 2.73, 0], [0, 0, 3.3]]}, {"site": "S1", "mean": -2.1, "tensor": [[-1.84, -0.05, 0], [0.05, -1.84, 0], [0, 0, -2.6]]}, {"site": "S2", "mean": -2.26, "tensor": [[-2.7, -0.14, -0.08], [-0.25, -1.6, 0.13], [0.02, 0.14, -2.5]]}, {"site": "S3", "mean": -2.09, "tensor": [[-2.5, 0.14, -0.01], [0.24, -2.1, 0.21], [-0.13, 0.15, -1.66]]}]}, "ground_state": {"method": "r²SCAN", "program": "dft", "energy_above_hull_meV_per_atom": 0, "magnetic_order": "none"}, "notes_on_the_results": {"notes": ["The field's k-mesh was a little too coarse. So HSE06's response is corrected by two thirds of the change that r²SCAN shows from that mesh to a converged one, since HSE06's electronic permittivity changed by about that share in our tests. Uncorrected, the mean electronic permittivity is 6.35."]}, "run_times": {"this_property": ["HSE06 single point (24 atoms, 12 k-points): 34 s on 16 vCPUs (AMD EPYC).", "HSE06 DFPT permittivity and Born charges with their ground state (24 atoms, 12 k-points): 11 min on 32 vCPUs (AMD EPYC).", "r²SCAN DFPT permittivity and Born charges with their ground state (24 atoms, 12 k-points): 98 s on 16 vCPUs (AMD EPYC).", "r²SCAN DFPT permittivity and Born charges with their ground state (24 atoms, 45 k-points, further k-points of its own for the field's response): 36 s on 16 vCPUs (AMD EPYC).", "Together these used 6.7 vCPU-hours."]}}